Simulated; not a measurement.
{"material": "amorphous Ti₈₁Ta₁₉ oxide", "family": "optical oxide films and glasses", "design": {"base": "Ti", "second": "Ta", "second_percent": 19, "third": null, "third_percent": 0, "fourth": null, "fourth_percent": 0}, "nominal_atomic_percent": {"O": 67.69, "Ta": 6.14, "Ti": 26.17}, "method": "One cell of this glass, which learned potentials quenched from the melt and DFT then relaxed. One cell's values scatter about the glass's. Springs kept the hot anions from pairing. So fast a quench leaves more disorder than a real glass has, and the composition may really crystallise or unmix. VASP then calculated the cells in r²SCAN+rVV10 at one k-point, without spin. A cell counts as relaxed if no force is over 0.15 eV/Å. A learned potential proposes how the ions follow a strain or a field, and directions in which it slides are pinned. That can leave one cell's modulus a fifth too high. The moduli are Voigt's averages, an upper bound. Neighbours are counted within 1.32 times the cation's usual distance to its three nearest anions, and their means are over the cations. The mean bond length averages each kind of bond's median. The formation energy is from the elements' crystals and molecules, whose runs had their own cutoff and k-meshes, with no correction. The electrons' responses are plain r²SCAN's. The spectrum is of independent electrons on a finer mesh, with the empty bands raised by HSE06's shift. Tauc's line is fitted where α is 30,000 to 200,000 per cm, and no gap is given where it ends well below the cells' lowest transitions. The index is at 633 nm, from ε∞ in a finite field, with that spectrum's dispersion.", "check_against_measurements": {"summary": "Against measurements on dense films and bulk glasses of oxides and oxynitrides, this method's mean error, and its root-mean-square error in a change, were: density 1% low and 5% (45 cases); Young's modulus 18% low and 21% (29 cases); index 1% high and 3% (34 cases); dielectric constant κ 3% low and 37% (76 cases); Tauc gap 13% low and 23% (31 cases, and 1 with no value). Over amorphous materials of all sorts, they were 1% high and 2% for 50 bond lengths, and 1% high and 13% for 53 coordination numbers. No formation energy or thermal conductivity was compared.", "properties": {"density": {"bar": "met", "least_change_taken_as_resolved": "12%"}, "Young's modulus": {"bar": "missed, with an error in a change of 21% (23% among films), against a bar of 11% and 64% for predicting no change", "least_change_taken_as_resolved": "26%"}, "refractive index": {"bar": "missed, with an error in a change of 4.1% among films, against a bar of 3.5% and 19% for predicting no change", "least_change_taken_as_resolved": "7%"}, "dielectric constant κ": {"bar": "missed, with an error in a change of 37% (45% among films), against a bar of 15% and 90% for predicting no change", "least_change_taken_as_resolved": "57%"}, "Tauc gap": {"bar": "missed, with an error in a change of 23%, against a bar of 9% and 39% for predicting no change", "least_change_taken_as_resolved": "26%"}, "mean bond length": {"bar": "missed, with an error in a change of 2.7% among films, against a bar of 2% and 22% for predicting no change", "least_change_taken_as_resolved": "4%"}, "mean coordination number": {"bar": "missed, with an error in a change of 13% (15% among films), against a bar of 10% and 69% for predicting no change", "least_change_taken_as_resolved": "17%"}}}, "atoms_in_the_cell": {"O": 67, "Ta": 6, "Ti": 26}, "density_g_per_cm3": 4.998, "youngs_modulus_gpa": 126.652, "mean_coordination": 5.844, "mean_bond_length_angstrom": 1.952, "formation_energy_ev_per_atom": -3.239, "static_dielectric_constant": 29.861, "refractive_index": 2.411, "tauc_gap_ev": 4.0, "bulk_modulus_gpa": 103.771, "shear_modulus_gpa": 48.841, "electronic_dielectric_constant": 5.466, "hse06_gap_between_levels_at_gamma_ev": 4.079, "failures": [], "structure_from_the_learned_potential": {"cubic_cell_side_angstrom": 10.419, "positions_angstrom": {"O": [[10.305, 5.102, 1.742], [8.64, 1.564, 4.999], [3.097, 4.442, 10.052], [10.111, 0.887, 0.468], [5.005, 0.328, 0.438], [10.174, 3.612, 6.617], [0.701, 0.605, 5.785], [0.213, 3.41, 10.365], [4.058, 8.704, 2.642], [0.877, 2.232, 8.186], [8.321, 6.579, 10.332], [0.722, 6.622, 0.194], [2.992, 0.991, 8.958], [0.985, 9.366, 9.359], [8.88, 6.502, 5.745], [2.855, 6.011, 1.88], [1.061, 6.702, 6.378], [6.232, 8.13, 4.727], [10.329, 5.127, 4.569], [4.074, 0.918, 2.634], [1.866, 8.744, 1.554], [7.448, 3.323, 6.568], [3.562, 3.496, 4.106], [6.608, 6.632, 6.681], [4.132, 3.205, 1.72], [5.526, 1.92, 5.505], [1.039, 2.725, 4.433], [7.927, 4.036, 1.203], [7.663, 9.524, 10.108], [4.874, 2.719, 7.938], [0.614, 7.096, 3.051], [7.545, 1.33, 1.211], [9.458, 0.016, 2.876], [1.771, 8.518, 4.633], [6.453, 0.694, 3.494], [5.105, 9.794, 8.204], [2.522, 4.033, 6.664], [6.753, 8.967, 2.216], [2.953, 1.538, 6.079], [6.228, 4.771, 9.078], [5.49, 5.261, 1.411], [8.245, 6.464, 2.656], [8.492, 2.909, 9.307], [2.751, 9.147, 7.267], [5.096, 4.614, 6.003], [4.214, 9.84, 4.978], [2.667, 6.946, 8.913], [3.606, 8.755, 10.173], [5.619, 2.569, 10.32], [9.644, 0.369, 8.371], [9.658, 8.682, 1.27], [7.49, 9.935, 6.448], [8.213, 8.076, 7.911], [3.907, 6.789, 6.895], [6.815, 1.229, 8.444], [9.617, 2.578, 2.669], [6.29, 3.075, 2.976], [1.499, 0.65, 3.18], [5.646, 5.674, 3.746], [1.755, 3.579, 2.059], [8.648, 5.124, 7.923], [2.074, 0.674, 0.767], [9.353, 8.634, 4.911], [0.962, 5.053, 8.708], [7.912, 4.196, 4.296], [3.412, 6.334, 4.256], [5.695, 7.312, 9.073]], "Ta": [[7.124, 4.97, 2.648], [7.992, 10.123, 8.35], [2.225, 5.789, 7.396], [7.771, 8.176, 5.895], [2.504, 9.952, 5.695], [7.356, 6.447, 8.749]], "Ti": [[8.028, 9.847, 1.442], [5.525, 9.525, 3.656], [4.84, 4.216, 0.011], [1.388, 4.793, 0.375], [0.079, 7.164, 4.799], [2.738, 2.307, 2.969], [8.823, 4.674, 5.921], [7.007, 2.297, 4.6], [1.088, 0.782, 9.438], [10.143, 1.168, 4.143], [4.055, 4.995, 2.909], [0.566, 10.21, 1.745], [2.513, 7.486, 3.084], [5.15, 6.306, 5.56], [1.294, 2.378, 6.353], [5.575, 1.796, 1.775], [8.895, 2.531, 0.805], [6.858, 3.093, 8.248], [1.819, 8.042, 10.156], [3.547, 9.954, 1.256], [0.23, 4.011, 3.162], [4.265, 2.995, 6.188], [9.547, 6.853, 1.343], [4.759, 1.018, 9.025], [10.021, 3.751, 8.541], [4.236, 8.229, 8.428]]}}, "structure_relaxed_by_dft": {"cubic_cell_side_angstrom": 10.417, "positions_angstrom": {"O": [[10.316, 5.108, 1.759], [8.688, 1.631, 5.037], [3.101, 4.478, 10.027], [10.153, 0.921, 0.49], [5.016, 0.339, 0.377], [10.17, 3.639, 6.624], [0.699, 0.602, 5.806], [0.194, 3.443, 10.381], [4.039, 8.67, 2.644], [0.874, 2.27, 8.202], [8.315, 6.589, 10.348], [0.718, 6.634, 0.21], [2.97, 0.983, 8.975], [0.987, 9.399, 9.411], [8.843, 6.481, 5.731], [2.796, 5.979, 1.883], [1.032, 6.702, 6.397], [6.207, 8.123, 4.727], [10.306, 5.13, 4.549], [4.206, 0.851, 2.63], [1.874, 8.752, 1.558], [7.425, 3.348, 6.608], [3.562, 3.451, 4.036], [6.599, 6.623, 6.687], [4.124, 3.094, 1.607], [5.512, 1.933, 5.487], [1.002, 2.732, 4.47], [7.93, 4.03, 1.204], [7.685, 9.529, 10.103], [4.866, 2.706, 7.933], [0.583, 7.123, 3.043], [7.559, 1.326, 1.215], [9.473, 0.033, 2.873], [1.791, 8.502, 4.623], [6.589, 0.628, 3.603], [5.086, 9.795, 8.151], [2.509, 4.032, 6.667], [6.677, 8.989, 2.166], [2.943, 1.543, 6.11], [6.227, 4.782, 9.088], [5.453, 5.217, 1.436], [8.221, 6.446, 2.669], [8.5, 2.893, 9.302], [2.721, 9.16, 7.265], [5.05, 4.623, 6.002], [4.202, 9.875, 4.966], [2.662, 6.964, 8.905], [3.603, 8.758, 10.161], [5.692, 2.589, 10.262], [9.664, 0.384, 8.367], [9.653, 8.688, 1.292], [7.491, 9.94, 6.439], [8.217, 8.075, 7.906], [3.894, 6.806, 6.881], [6.815, 1.212, 8.443], [9.627, 2.584, 2.664], [6.258, 3.031, 2.955], [1.54, 0.658, 3.205], [5.627, 5.646, 3.758], [1.767, 3.551, 2.041], [8.65, 5.142, 7.943], [2.132, 0.702, 0.831], [9.343, 8.617, 4.899], [0.969, 5.065, 8.724], [7.884, 4.174, 4.295], [3.398, 6.317, 4.243], [5.684, 7.329, 9.061]], "Ta": [[7.106, 4.936, 2.663], [8.015, 10.127, 8.337], [2.221, 5.794, 7.397], [7.757, 8.172, 5.893], [2.48, 9.968, 5.688], [7.354, 6.454, 8.76]], "Ti": [[8.012, 9.84, 1.448], [5.52, 9.553, 3.673], [4.832, 4.212, 0.003], [1.397, 4.82, 0.406], [0.05, 7.133, 4.803], [2.796, 2.238, 2.853], [8.788, 4.654, 5.939], [7.0, 2.247, 4.571], [1.118, 0.819, 9.439], [10.144, 1.178, 4.155], [4.017, 4.989, 2.937], [0.573, 10.215, 1.745], [2.487, 7.499, 3.083], [5.149, 6.316, 5.555], [1.277, 2.393, 6.351], [5.621, 1.784, 1.656], [8.919, 2.557, 0.789], [6.852, 3.099, 8.288], [1.809, 8.046, 10.161], [3.58, 9.917, 1.253], [0.257, 3.994, 3.172], [4.257, 2.988, 6.193], [9.537, 6.851, 1.379], [4.768, 0.993, 8.981], [10.025, 3.775, 8.551], [4.219, 8.214, 8.406]]}}, "run_times": ["melt and quench on the learned potential PET-MAD-S 1.6 (with VASP's single points, to correct its pressure), 6 runs (99 atoms): 4,064 to 7,987 s each on 4 vCPUs (AMD EPYC, Intel Xeon).", "r²SCAN+rVV10 relaxation in VASP, 6 runs (99 atoms): 562 to 6,571 s each on 16 vCPUs (AMD EPYC, Intel Xeon).", "r²SCAN response to a field in VASP, 4 runs (99 atoms): 1,022 to 2,225 s each on 16 vCPUs (AMD EPYC, Intel Xeon).", "r²SCAN+rVV10 force constants in VASP, 4 runs (99 atoms): 730 to 1,206 s each on 16 vCPUs (AMD EPYC).", "r²SCAN+rVV10 elastic constants in VASP, 6 runs (99 atoms): 985 to 3,644 s each on 16 vCPUs (AMD EPYC).", "HSE06 levels in VASP, 4 runs (99 atoms): 293 to 501 s each on 16 vCPUs (AMD EPYC).", "r²SCAN optical spectrum in VASP, 4 runs (99 atoms): 686 to 1,109 s each on 16 vCPUs (AMD EPYC)."]}